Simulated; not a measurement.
{"formula": "V9O22", "space_group": "P2_1", "property": "magnetic ground state among collinear orders", "method": {"name": "r²SCAN+U (U = 1 eV on V)", "program": "dft", "known_error": "On oxides and halides with a U in our tests, it told rightly whether a magnet has a net moment or is an antiferromagnet in 158 of 184, missed measured ordered moments by 0.3 μB on average, and gave an order to 10 of 11 that really have none. Its competing phases and elements may have used any of our builds. Put on one zero, their energies agreed within 0.13 meV per atom in nine of ten, but about one magnetic run in fifty ended in another state."}, "notes": ["The moments are spins alone, and a site's is that within a sphere whose radius is about 0.4 of its atom's shortest bond.", "A label such as V1 counts that element's sites, in the structure's order.", "A U can give moments to a compound with one d electron that really has none, as it does the metal SrVO₃, and VO₂, whose ions really pair."], "caution": "Some of these results are doubtful; see the notes after them.", "structure": {"cell": {"a": 5.501, "b": 9.693, "c": 14.1, "beta": 91.37}, "sites": [["V", "2a", -0.0168, 0, 0.2468], ["V", "2a", 0.2224, 0.7123, 0.6023], ["V", "2a", 0.1756, 0.7358, 0.1087], ["V", "2a", 0.3381, 0.2276, 0.7513], ["V", "2a", 0.2356, 0.402, 0.0403], ["V", "2a", 0.2462, 0.0196, 0.4633], ["V", "2a", 0.1997, 0.6778, 0.3888], ["V", "2a", 0.314, 0.7037, 0.8965], ["V", "2a", 0.4993, 0.9283, 0.7411], ["O", "2a", -0.0241, 0.7617, 0.3314], ["O", "2a", 0.0491, 0.1562, 0.8437], ["O", "2a", 0.0096, 0.7902, 0.6512], ["O", "2a", 0.0236, 0.6123, 0.4964], ["O", "2a", 0.0369, 0.6305, 0.831], ["O", "2a", 0.0277, 0.8134, 0.9964], ["O", "2a", 0.2334, 0.5563, 0.6611], ["O", "2a", 0.1891, 0.8822, 0.1703], ["O", "2a", 0.229, 0.0261, 0.3441], ["O", "2a", 0.2461, 0.5778, 0.0044], ["O", "2a", 0.2713, 0.3849, 0.7966], ["O", "2a", 0.2497, 0.843, 0.4918], ["O", "2a", 0.2453, 0.4039, 0.1583], ["O", "2a", 0.2945, 0.0405, 0.6971], ["O", "2a", 0.2398, 0.5357, 0.3262], ["O", "2a", 0.303, 0.8588, 0.8301], ["O", "2a", 0.5048, 0.6029, 0.5006], ["O", "2a", 0.5152, 0.8105, 0.9926], ["O", "2a", 0.496, 0.7979, 0.6635], ["O", "2a", 0.5303, 0.2659, 0.6606], ["O", "2a", 0.4594, 0.6566, 0.1664], ["O", "2a", 0.4771, 0.1211, 0.1503]], "relaxed_in": "r²SCAN+U (U = 1 eV on V)", "starting_structure": "a calculated one from the Materials Project"}, "values": {"magnetic_order": "ferromagnetic", "kind_of_order_is_decided_in_this_method": false, "net_moment_μB_per_formula_unit": 1.0, "magnetisation_T": 0.031, "site_moments_μB": {"V1": 0.61, "V2": 0.09, "V3": 0.06, "V4": 0.06, "V6": 0.04, "O5": -0.06, "O7": -0.05, "O8": -0.03, "O11": -0.04}, "list_of_orders": [{"order": "spins opposed in all of the V1–V1 pairs at 5.50 Å, none at 8.49 Å and all at 8.63 Å", "energy_meV_per_magnetic_atom": -0.1}, {"order": "spins opposed in all of the V1–V1 pairs at 5.50 Å, all at 8.49 Å and all at 8.63 Å", "energy_meV_per_magnetic_atom": -0.1}, {"order": "spins opposed in none of the V1–V1 pairs at 5.50 Å, none at 8.49 Å and all at 8.63 Å", "energy_meV_per_magnetic_atom": 0.0}, {"order": "parallel spins", "energy_meV_per_magnetic_atom": 0}]}, "ground_state": {"method": "r²SCAN+U", "program": "dft", "energy_above_hull_meV_per_atom": 80}, "notes_on_the_results": {"notes": ["By their coarse meshes of k-points, the list's energies can be several meV off.", "The lowest orders that were compared lie within 1 meV per magnetic atom of each other, so in this method the crystal would order only below about 10 K, if at all, unless other pairs of spins couple more strongly.", "The crystal's relaxation moved far from the starting structure.", "Started from a learned potential's guess instead, DFT relaxes the crystal into another form, with space group P2_1/c and 15.01 Å³ per atom, which is 32 meV per atom lower, and which the energy above the hull doesn't count. That form is ferromagnetic, with moments of up to 0.76 μB within atomic spheres.", "The magnetic order is undecided, since the lowest states are too close to rank with confidence. One of them has opposed spins and no net moment, and the values are for another.", "This is the lowest state found from 11 collinear starts. The list's distances and energies, per magnetic atom, are from rougher runs with fewer k-points, on the structure relaxed from parallel spins. The differences below zero are too small for those runs to tell, and the lowest had no final run. The list leaves out further states, from 0.0 up. The atoms that count as magnetic here are 1/9 of the V.", "The electrons with a U may settle in several states, and this is the lowest that a search found in this cell."]}}